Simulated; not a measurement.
{"formula": "Na3Np2PuSe6", "space_group": "C2/m", "property": "magnetic ordering temperature, exchange couplings and magnons", "method": {"name": "r²SCAN+rVV10 fit to collinear orders' energies, with a classical Monte Carlo", "program": "The DFT code and UppASD 6.0.2", "known_error": "Our tests had too few crystals with such spins to give its error."}, "notes": ["These values belong to the calculated collinear order, which may well not be the real one, and another order would have others.", "The couplings are from the energies of collinear orders, with the relaxed crystal held. 31 runs were made, in cells of up to 24 atoms. The k-meshes have 30 to 64 points.", "The Curie–Weiss temperature is much rougher than an ordering temperature, and can have the wrong sign where couplings compete.", "The remaining notes are on the crystal's structure and ground state.", "A partly filled 5f shell has several states in r²SCAN, and a calculation can end in one that is up to 0.1 eV per atom above the lowest, with another gap and another ranking of the magnetic orders.", "The ground state's moments on neptunium and plutonium are the spins alone, without the orbital moments that spin–orbit coupling brings. The real moments on neptunium and plutonium, and their order, may be quite different, or they may vanish.", "r²SCAN puts the filled 5f levels of neptunium and plutonium too high and the empty ones too low, so the real gap may be much wider than r²SCAN's.", "r²SCAN+rVV10 can choose the wrong magnetic order, or give one to a crystal that really has none."], "caution": "Some of these results are doubtful; see the notes after them.", "structure": {"cell": {"a": 7.334, "b": 12.683, "c": 7.259, "beta": 109.71}, "sites": [["Na", "2a", 0, 0, 0], ["Na", "4g", 0, 0.333, 0], ["Np", "4h", 0, 0.1665, 0.5], ["Pu", "2d", 0, 0.5, 0.5], ["Se", "4i", 0.2462, 0, 0.7381], ["Se", "8j", 0.2453, 0.3336, 0.7375]], "relaxed_in": "r²SCAN+rVV10", "starting_structure": "a calculated one from the Alexandria database"}, "values": {"curie_temperature_K": null}, "ground_state": {"method": "r²SCAN+rVV10", "program": "dft", "energy_above_hull_meV_per_atom": 0, "magnetic_order": "ferromagnetic", "kind_of_order_is_decided_in_this_method": false}, "notes_on_the_results": {"notes": ["The fit is too poor for any of the figures below to be given as a value. Such a misfit comes from couplings of more than two spins, from orbitals that are filled differently in different orders, or from longer couplings than could be fitted.", "They are fitted to E = −Σ J e·e over pairs of unit vectors, so a positive J favours parallel spins. There are 7 couplings, out to 7.3 Å, which take in those of longer bonds. Of the couplings, 5 are too small to tell from none, and taken as none. The fit has no separate term for one bond within that reach, at 7.26 Å, so its coupling is either missing or taken in by others. The fit misses the energies by 19 meV per spin, where those energies span 100 meV per spin. The spins are Np 4.0 and Pu 5.0 μB, by the orders' net moments. Spin–orbit coupling is left out, and the functional describes the f moments of Np and Pu badly, so what follows may be far from the truth.", "The chief couplings in meV, each with the first atom's number of such neighbours: Np–Np +37.4 (1 at 4.23 Å), +14.0 (2 at 4.23 Å).", "All of one atom's couplings add up to: Np +65.5, Pu 0.00 meV.", "In the model this order is stable against every small turn, so no spiral, canting or other order lies lower.", "In a classical Monte Carlo (UppASD) it orders at 75 K, against 253 K in mean field. In one direction its order has next to no stiffness, since its layers or chains are hardly coupled or since couplings cancel, and a lone layer or chain of such spins never quite orders. So the Monte Carlo's figure is only an estimate: the temperature at which the order spreads across the finite sample that was simulated, or across one of its layers. Whether and where the real crystal orders would depend on its anisotropy and on quantum fluctuations, which are left out. The Curie–Weiss temperature is +142 K for these classical spins.", "Magnons, by UppASD's linear spin-wave theory without anisotropy: their band is 65 meV wide, and some spins twist almost freely, at least in one direction, so no stiffness is given for the long waves.", "With the same couplings, quantum spins that all had one S would have mean-field and Curie–Weiss temperatures (S + 1)/S times as large as these classical ones. But the model's moments differ in size, and if the real spins do too, no such factor holds.", "The remaining notes are on the crystal's structure and ground state.", "The magnetic order is undecided, since the lowest states are too close to rank with confidence."]}, "run_times": {"this_property": ["r²SCAN+rVV10 single point, 31 runs (spin-polarised): from 83 s (12 atoms, 4×4×4 k-mesh) to 96 min (24 atoms, 32 k-points) on 16 vCPUs, summing to 8.4 h.", "r²SCAN+rVV10 single point, with its SCF unconverged (24 atoms, 32 k-points, spin-polarised): 7.0 min on 16 vCPUs (Intel Xeon).", "UppASD, classical Heisenberg Monte Carlo temperature scan with the model's ground state and spin waves (3 spins and 3 couplings per cell, supercells of some thousands of spins): 25 s on 16 vCPUs (AMD EPYC).", "Together these used 136 vCPU-hours."]}}